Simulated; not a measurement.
{"formula": "RbNa7Co2O6", "space_group": "C2/m", "property": "electric field gradients and quadrupole couplings", "method": {"name": "r²SCAN+U (U = 2.3 eV on Co)", "program": "dft", "known_error": "In our tests on 74 crystals, none a known magnet or with a U, 83 quadrupole couplings lay typically 10% from the measured ones, but small ones can be far off, and in four salts with nearly degenerate d orbitals Fe's Mössbauer splittings were mostly 1.6 to 3 times too large."}, "notes": ["The gradients are for atoms at rest. Vzz is the tensor's principal value of largest size. A coupling is the size of eQVzz/h, for the isotope's tabulated quadrupole moment Q (Stone, IAEA, INDC(NDS)-0833, 2021). A site's number counts its element's sites in the structure's order.", "The gradients are those of the magnetic state, whose order, uneven filling of the orbitals or slight distortion can give a site a gradient or an asymmetry that the structure's symmetry forbids. Where it makes a site's atoms differ, the largest is given. An NQR line leaves out the hyperfine field of that order, which would split it.", "The remaining notes are on the crystal's structure and ground state.", "In our tests on oxides, the gap in r²SCAN with a U missed measured ones by 0.5 eV on average, and was about as often too wide as too narrow.", "r²SCAN+U can choose the wrong magnetic order, or give one to a crystal that really has none."], "caution": "Some of these results are doubtful; see the notes after them.", "structure": {"cell": {"a": 10.708, "b": 4.357, "c": 10.724, "beta": 91.92}, "sites": [["Rb", "2a", 0, 0, 0], ["Na", "2d", 0, 0.5, 0.5], ["Na", "4i", 0.1439, 0, 0.7189], ["Na", "4i", 0.2361, 0, 0.4063], ["Na", "4i", 0.2743, 0, 0.1055], ["Co", "4i", 0.4136, 0, 0.7605], ["O", "4i", 0.3156, 0, 0.8968], ["O", "4i", 0.3236, 0, 0.6045], ["O", "4i", 0.4163, 0, 0.2734]], "relaxed_in": "r²SCAN+U (U = 2.3 eV on Co)", "starting_structure": "a measured one from the Crystallography Open Database"}, "values": {"sites": {"Rb": {"Vzz_1e21_V_per_m2": 6.84, "asymmetry": 0.21, "isotope": "87Rb", "quadrupole_coupling_size_MHz": 22.1, "highest_NQR_line_MHz": 11.1}, "Na1": {"Vzz_1e21_V_per_m2": -3.86, "asymmetry": 0.78, "Vzz_axis": "towards a neighbouring O", "isotope": "23Na", "quadrupole_coupling_size_MHz": 9.72, "highest_NQR_line_MHz": 5.33}, "Na2": {"Vzz_1e21_V_per_m2": 2.26, "asymmetry": 0.89, "Vzz_axis": "at 87° to its shortest bond (to O)", "isotope": "23Na", "quadrupole_coupling_size_MHz": 5.67, "highest_NQR_line_MHz": 3.19}, "Na3": {"Vzz_1e21_V_per_m2": -2.0, "asymmetry": 0.48, "Vzz_axis": "along b", "isotope": "23Na", "quadrupole_coupling_size_MHz": 5.03, "highest_NQR_line_MHz": 2.61}, "Na4": {"Vzz_1e21_V_per_m2": 1.52, "asymmetry": 0.38, "Vzz_axis": "at 65° to its shortest bond (to O)", "isotope": "23Na", "quadrupole_coupling_size_MHz": 3.83, "highest_NQR_line_MHz": 1.96}, "Co": {"Vzz_1e21_V_per_m2": 4.55, "asymmetry": 0.19, "isotope": "59Co", "quadrupole_coupling_size_MHz": 46.2, "highest_NQR_line_MHz": 9.87}, "O1": {"Vzz_1e21_V_per_m2": 2.19, "asymmetry": 0.25, "isotope": "17O", "quadrupole_coupling_size_MHz": 1.36, "highest_NQR_line_MHz": 0.402}, "O2": {"Vzz_1e21_V_per_m2": 3.08, "asymmetry": 0.16, "isotope": "17O", "quadrupole_coupling_size_MHz": 1.91, "highest_NQR_line_MHz": 0.569}, "O3": {"Vzz_1e21_V_per_m2": 2.99, "asymmetry": 0.18, "isotope": "17O", "quadrupole_coupling_size_MHz": 1.85, "highest_NQR_line_MHz": 0.552}}}, "ground_state": {"method": "r²SCAN+U", "program": "dft", "energy_above_hull_meV_per_atom": 0, "magnetic_order": "antiferromagnetic"}, "notes_on_the_results": {"notes": ["Where the asymmetry is near 1, Vzz's sign and axis say little.", "The remaining notes are on the crystal's structure and ground state.", "The electrons with a U may settle in several states, and this is the lowest that a search found in this cell."]}, "run_times": {"this_property": ["r²SCAN+U single point with electric field gradients (32 atoms, 90 k-points, spin-polarised): 64 s on 16 vCPUs (AMD EPYC)."]}}